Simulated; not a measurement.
{"formula": "LaTiSe3", "space_group": "Pnma", "property": "band gap", "method": {"name": "HSE06, without phonons or spin–orbit coupling", "program": "dft", "known_error": "In our tests on 44 magnetic insulators of 3d metals, HSE06 missed the measured gap, mostly an edge of absorption, by 0.7 eV on average, and was usually too wide."}, "notes": ["HSE06 can hold up moments and open a false gap in a compound that is really a metal, as many with one d electron or a mixed valence are.", "The remaining notes are on the crystal's structure and ground state.", "r²SCAN can choose the wrong magnetic order, or give one to a crystal that really has none."], "values": {"band_gap_eV": 1.11, "gap_type": "direct", "valence_top_at": "Γ", "conduction_bottom_at": "Γ", "least_direct_gap_eV": 1.11, "sizes_of_the_largest_moments_within_atomic_spheres_μB": {"Ti": 0.82}}, "structure": {"cell": {"a": 8.338, "b": 4.108, "c": 13.762}, "sites": [["La", "4c", 0.0841, 0.25, 0.1687], ["Ti", "4c", 0.3406, 0.25, 0.9495], ["Se", "4c", 0.1959, 0.25, 0.7858], ["Se", "4c", 0.3374, 0.25, 0.5097], ["Se", "4c", 0.4812, 0.25, 0.1116]], "relaxed_in": "r²SCAN", "starting_structure": "a calculated one from the Alexandria database"}, "ground_state": {"method": "r²SCAN", "program": "dft", "energy_above_hull_meV_per_atom": 16, "band_gap_eV": 0.48, "magnetic_order": "antiferromagnetic"}, "run_times": {"this_property": ["HSE06 single point with band energies (20 atoms, 20 k-points, bands at 9 k-points, spin-polarised): 7.2 min on 16 vCPUs (Intel Xeon)."]}}